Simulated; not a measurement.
{"formula": "ZrSnSe4", "space_group": "Imm2", "property": "one free layer's structure and bands, and the energy to peel it off the crystal", "method": {"name": "r²SCAN+rVV10", "program": "dft", "known_error": "In our tests its exfoliation energies lay within the wide scatter of measurements for three crystals and 35% under the one measurement for a fourth, the gaps of 11 monolayers were on average a fifth narrower than tunnelling spectra give on a substrate (which itself narrows them), and the ionisation energies of three dichalcogenides were within 0.15 eV of the usual values on a substrate, so that with the narrow gaps their affinities came out 0.4 to 0.6 eV too large, while wide-gap BN's ionisation energy was 1.5 eV too small."}, "notes": ["A layer's two faces differ, and the crystal's layers all point one way, so the free layer's energy includes that of the field across it, which the crystal lacks.", "Here k is in the reciprocal vectors of the layer's cell.", "The layer is polar, so its ionisation energies and affinities are for its lower face and then its upper one, by the heights in its structure.", "The layer's values leave out spin–orbit coupling.", "The layer was relaxed with about 14 Å of vacuum between its images, keeping its symmetry, and wasn't tested for distortions or unstable vibrations. Its cell is converged to about 0.3% by its stress, with any steps made between relaxations in fixed cells.", "The space group and the ground state are the bulk crystal's, as are the sizes of the errors in the later notes, though their warnings about the method hold for the layer too."], "caution": "Some of these results are doubtful; see the notes after them.", "structure": {"free_layer": {"layer_group_in_its_standard_setting": "pmm2", "cell": {"a": 3.79, "b": 5.611, "gamma": 90.0}, "columns": ["element", "x", "y", "height_Å"], "atoms": [["Zr", 0.0, 0.0, 0.556], ["Sn", 0.5, 0.5, -2.193], ["Se", 0.5, 0.0, -1.398], ["Se", 0.0, 0.5, -0.282], ["Se", 0.5, 0.2093, 2.193], ["Se", 0.5, 0.7907, 2.193]], "relaxed_in": "r²SCAN+rVV10"}, "bulk_crystal": {"cell": {"a": 3.801, "b": 5.611, "c": 14.906}, "sites": [["Zr", "2a", 0, 0, 0], ["Sn", "2a", 0, 0, 0.317], ["Se", "2b", 0, 0.5, 0.3698], ["Se", "2b", 0, 0.5, 0.946], ["Se", "4d", 0, 0.2901, 0.6108]], "relaxed_in": "r²SCAN+rVV10", "starting_structure": "a calculated one, made by putting other elements into a structure from the Materials Project or the Crystallography Open Database and relaxing it with the learned potential PET-OMat"}}, "values": {"exfoliation_energy_meV_per_Å2": 18.7, "exfoliation_energy_meV_per_atom": 66, "exfoliation_energy_from_a_better_stacking_meV_per_Å2": 23.0, "layer_band_gap_eV": 1.07, "layer_gap_is_direct": false, "layer_least_direct_gap_eV": 1.3, "layer_valence_top_at": "S", "layer_conduction_bottom_at": "a point near k = (0.3, 0.5)", "layer_ionisation_energy_eV": [5.18, 5.71], "layer_electron_affinity_eV": [4.1, 4.64], "layer_step_in_vacuum_level_eV": 0.53, "layer_magnetic_order": "none", "layer_thickness_between_outermost_nuclei_Å": 4.39, "layer_strain_when_freed_percent": {"least": -0.3, "greatest": 0.0}, "layer_spacing_in_the_crystal_Å": 7.45, "shortest_contact_between_layers_Å": 3.8}, "ground_state": {"method": "r²SCAN+rVV10", "program": "dft", "energy_above_hull_meV_per_atom": 58, "magnetic_order": "none"}, "notes_on_the_results": {"notes": ["By an estimate from runs of rigid layers, the crystal would gain 4.3 meV/Å² by sliding its layers to another stacking.", "Where the edges lie is less sure than the gap, since other valleys may come close.", "The layer's gap in HSE06 isn't given, since that is set up only for a layer with a gap of its own whose two faces' vacuum levels differ by under 0.5 eV.", "In the DFT code's r²SCAN+rVV10, with no dipole correction, the layer's gap is 1.04 eV with spin–orbit coupling and 1.06 eV without. Without the dipole correction, the field of the layer's images can move both these results, so neither can be set against the 1.07 eV that it has with that correction.", "The gap with spin–orbit coupling isn't given as a value, since its run lacks a dipole correction.", "The shortest contact between the crystal's layers is Sn–Se, which may be partly a chemical bond, unlike those in the van der Waals crystals of our tests.", "The remaining notes are on the crystal's structure and ground state.", "In r²SCAN+rVV10, a gap as narrow as this crystal's is often half the real one, or less."]}, "run_times": {"this_property": ["r²SCAN+rVV10 single point, 9 runs (6 atoms): from 12 s (18 k-points) to 45 s (240 k-points) on 4 vCPUs (AMD EPYC), summing to 4.8 min.", "r²SCAN+rVV10 relaxation in a fixed cell, 4 runs (6 atoms, 48 k-points, cell with vacuum): from 30 s (5 steps) to 35 s (6 steps) on 4 vCPUs (AMD EPYC), summing to 2.1 min.", "r²SCAN+rVV10 single point with band energies, 4 runs (6 atoms, 24 k-points, cell with vacuum): from 27 s (bands at 46 k-points) to 33 s (bands at 51 k-points) on 4 vCPUs (AMD EPYC), summing to 2.0 min.", "r²SCAN+rVV10+SOC single point with band energies (6 atoms, 18 k-points, bands at 16 k-points): 17 s on 16 vCPUs (AMD EPYC).", "Together these used 40 vCPU-minutes."]}}